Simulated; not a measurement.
{"formula": "Ba3YZr2O9", "space_group": "P-3m1", "property": "magnetic ground state among collinear orders", "method": {"name": "r²SCAN", "program": "dft", "known_error": "On oxides and halides that come out as metals without a U in our tests, it told rightly whether a magnet has a net moment or is an antiferromagnet in 25 of 44, and gave moments to 32 of 38 that have no magnetic order. Its competing phases and elements may have used any of our builds. Put on one zero, their energies agreed within 0.13 meV per atom in nine of ten, but about one magnetic run in fifty ended in another state."}, "notes": ["The moments are spins alone, and a site's is that within a sphere whose radius is about 0.4 of its atom's shortest bond.", "A label such as O1 counts that element's sites, in the structure's order.", "r²SCAN can give a metal moments that are too large, or that the real one lacks, and can choose the wrong order."], "caution": "Some of these results are doubtful; see the notes after them.", "values": {"magnetic_order": "ferromagnetic", "kind_of_order_is_decided_in_this_method": false, "net_moment_μB_per_formula_unit": 1.0, "magnetisation_T": 0.05, "site_moments_μB": {"O1": 0.1, "O2": 0.12}, "spin_polarisation_at_fermi_level_percent": -92, "whole_band_gap_of_the_insulating_spin_eV": 4.52, "list_of_orders": [{"order": "parallel spins", "energy_meV_per_magnetic_atom": 0}, {"order": "no moments", "energy_meV_per_magnetic_atom": 3.8}]}, "structure": {"cell": {"a": 6.046, "c": 7.419}, "sites": [["Ba", "1a", 0, 0, 0], ["Ba", "2d", "1/3", "2/3", 0.3339], ["Y", "1b", 0, 0, 0.5], ["Zr", "2d", "1/3", "2/3", 0.8361], ["O", "3e", 0.5, 0, 0], ["O", "6i", 0.1722, 0.8278, 0.6758]], "relaxed_in": "r²SCAN", "starting_structure": "a calculated one from the Alexandria database"}, "ground_state": {"method": "r²SCAN", "program": "dft", "energy_above_hull_meV_per_atom": 60}, "notes_on_the_results": {"notes": ["By their coarse meshes of k-points, the list's energies can be several meV off.", "The polarisation is averaged over about 0.1 eV, and is negative since it favours the minority spin.", "The magnetic order is undecided, since the lowest states are too close to rank with confidence. One of them has no moments, and the values are for another.", "No state is clearly lower than this one, of those found from seven collinear starts. The list's distances and energies, per O, are from rougher runs with fewer k-points, on the structure relaxed from parallel spins. With the full k-points, and relaxed only where that promised a gain, the best other state lies 3.1 meV per O higher. One rougher run, whose opposed spins are slight within the atomic spheres, ended 2.6 meV per O above parallel spins, and isn't counted among the other states.", "The ground state's Fermi level lies about 0.2 eV below a gap of about 4.2 eV, with 1 hole between them for every 15 atoms. It is a half-metal, with its gap in the majority spin. The polarisation's average reaches an edge of that gap, so the polarisation isn't a half-metal's 100% in the other spin, and the crystal may only be near one. The crystal's carriers and moments are those of holes in its anions' p bands. A functional without exact exchange spreads such holes too far, and so can a hybrid on the same symmetric structure. A real crystal would probably trap them, on single anions or in bonds between two, and not be a magnetic metal."]}}